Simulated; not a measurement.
{"property": "migration barrier of a dopant or an impurity", "host": "ZnSe", "host_structure": "zinc-blende", "guest": "Cl", "defect": "interstitial Cl", "charge": 1, "unpaired_electrons": 0, "choice_of_charge": "A rough first look in r²SCAN tried the charges +1 and −1. This one was taken as the lowest of those over part of the gap. It needn't be the stable one at a given Fermi level.", "definition": "The highest point of the lowest path that was found on which the guest can travel without end in at least one direction, counted from the defect's lowest form (a form is a relaxed local minimum), at a fixed charge and spin. As for diffusion in equilibrium, the path needn't pass through that form, though a guest that starts there has to get out of it first. The guest may take a host atom's site while that atom stays beside it (within 3.3 Å for the lowest form, unless the path has a lower one, and about 4.7 Å on the way, or 0.3 Å more in the larger cell). It leaves out the energy to form the defect, and any trapping at others.", "method": "Plane-wave PAW DFT in our DFT code, on the host's r²SCAN lattice, with the supercell fixed and all atoms free. Forms were relaxed from many starts and joined by climbing-image elastic bands, in r²SCAN at 420 eV, in 64 sites with 2×2×2 k-points. The search then went on from its low forms and hops in 128 sites with one mean-value k-point. In all it took 82 relaxations and 51 bands in r²SCAN. r²SCAN's barrier is from single points on the deciding structures, at 520 eV with 2×2×2 k-points. HSE06's adds to each of those the change from r²SCAN to HSE06 in the 64-site cell, where both relaxed the forms and the bands. HSE06 had no search of its own. The barrier has no spin polarisation. Single points at 420 eV, with the searches' k-points, then tested the lowest form and the highest saddle against r²SCAN's triplet and, if that lay under 2.5 eV above, against a start with opposite spins. Warnings about magnetism can come from those. A charged cell has a uniform background, and no correction, which would nearly cancel in a barrier. There is no zero-point, thermal, spin–orbit or added dispersion term.", "known_errors": "Against measured barriers of interstitials, r²SCAN missed 13 in covalent semiconductors, mostly silicon, by 0.11 eV on average (at worst 0.75 too low); 5 of H, Li and He in TiO₂, SnO₂ and In₂O₃ by 0.42 eV on average (at worst 1.15 too low); and 10 loosely measured ones, most in nitrides, by 0.43 eV on average (at worst 1.15 too low). HSE06 did about as well. None was of a halogen or in HfO₂, ZrO₂ or Al₂O₃, and a measured barrier can include trapping or be along a harder direction. The search can miss a lower form or path. A second one, with other random starts and twice the effort, moved 3 of 97 barriers by over 0.1 eV. VASP, on the same structures, came within 0.02 eV of 18 r²SCAN barriers of closed-shell defects in hosts with a gap, on average, and 0.11 at worst.", "migration_barrier_eV": {"r2SCAN": 0.59, "HSE06": 0.64}, "r2SCAN_barrier_is_for_travel": "in all three dimensions", "directions": {"about": "These are r²SCAN's as relaxed, and those by extent count from form A. Directions and planes are in the conventional cell, and stand for their equivalents, which together may span more dimensions than one path does. All but the lowest had a lighter search, and so are upper bounds.", "r2SCAN_barriers_by_extent_of_travel_eV": {"in all three dimensions": 0.65}}, "path": {"about": "Structures and energies here are r²SCAN's as relaxed, before the final single points, and energies count from form A. A letter stands for all of a form's copies by symmetry, and a hop may be taken either way. Up to five of the lowest forms are listed, with those on the path. Other atoms than those named may lie well off their sites. A hop's end can differ from its form's energy, since with few k-points the copies do, and since nearly alike structures count as one form.", "forms": {"A": {"r2SCAN_energy_eV": 0.0, "is": "Cl 0.8 Å from a site of Se, with a displaced Se atom 2.7 Å from it. Nearest to the guest are 1 Zn at 2.38 Å, 2 Zn at 2.60 to 2.61 Å and 1 Se at 2.72 Å."}, "B": {"r2SCAN_energy_eV": 0.07, "is": "Cl between the sites. Nearest to the guest are 1 Se at 2.26 Å and 1 Zn at 2.33 Å."}, "C": {"r2SCAN_energy_eV": 0.16, "is": "Cl 0.8 Å from a site of Se, with a displaced Se atom 2.8 Å from it. Nearest to the guest are 3 Zn at 2.40 to 2.61 Å and 1 Se at 2.76 Å."}, "D": {"r2SCAN_energy_eV": 1.96, "is": "Cl between the sites. Nearest to the guest are 4 Zn at 2.45 to 2.49 Å and 4 Se at 3.00 to 3.01 Å."}}, "hops": [{"hop": 1, "between": ["B", "C"], "largest_moves": "Se by 2.1 Å and Cl by 0.9 Å", "r2SCAN_energies_along_it_eV": [0.22, 0.26, 0.42, 0.65, 0.32, 0.14, 0.09, 0.11, 0.02, 0.01], "is_the_highest": true}, {"hop": 2, "between": ["B", "B"], "largest_moves": "Cl by 1.6 Å", "r2SCAN_energies_along_it_eV": [0.35, 0.36, 0.42, 0.31, 0.23]}, {"hop": 3, "between": ["B", "C"], "largest_moves": "Cl by 1.8 Å, Se by 1.7 Å and Zn by 1.0 Å", "r2SCAN_energies_along_it_eV": [0.18, 0.37, 0.52, 0.44, 0.23, 0.24, 0.23, 0.12, 0.09]}], "a_sequence_of_hops_that_repeats": [1, 2, 3], "at_the_highest_saddle": "Nearest to the guest are 1 Se at 2.18 Å and 2 Zn at 2.52 to 2.54 Å."}, "r2SCAN_as_relaxed_by_sites_in_the_supercell_eV": {"64": 0.57, "128": 0.65, "64, for the larger cell's form and saddle": 0.57}, "structures": {"about": "The cells are the host's r²SCAN ones. The atoms are those within 4.5 Å of the guest, in Å from it, as r²SCAN relaxed them. The saddle needn't lie beside the lowest form.", "space_group": "F-43m (216)", "conventional_cell_ang": [[5.666, 0.0, 0.0], [0.0, 5.666, 0.0], [0.0, 0.0, 5.666]], "supercell_ang": [[0.0, 11.332, 11.332], [11.332, 0.0, 11.332], [11.332, 11.332, 0.0]], "lowest_form": ["Cl 0.00 0.00 0.00", "Zn -1.81 1.10 1.09", "Zn 1.27 0.86 -2.10", "Zn 1.28 -2.10 0.86", "Se -0.08 -1.92 -1.93", "Se -0.23 2.39 2.38", "Se 2.60 2.25 -0.58", "Se 2.60 -0.57 2.25", "Zn -2.39 -1.97 -1.97", "Se -3.09 -0.57 2.27", "Se -3.09 2.27 -0.57", "Zn 1.18 0.84 3.68", "Zn 1.18 3.68 0.84", "Se -0.26 -3.38 2.22", "Se -0.26 2.22 -3.39", "Zn 4.03 0.84 0.83", "Se 2.71 -3.45 -0.58", "Se 2.71 -0.57 -3.45", "Zn -1.65 -1.97 3.68", "Zn -1.65 3.68 -1.97"], "highest_saddle": ["Cl 0.00 0.00 0.00", "Se -0.29 -2.15 -0.27", "Zn -1.93 0.56 1.52", "Zn 1.53 0.55 -1.95", "Se -0.20 1.74 2.72", "Se 2.74 1.73 -0.23", "Zn 1.22 3.08 1.19", "Se -3.12 1.64 -0.26", "Zn 1.37 -2.97 1.35", "Se -0.24 1.64 -3.14", "Zn -1.63 3.03 -1.66", "Se 2.57 -1.24 2.55", "Zn -1.91 -2.89 -1.94", "Se -3.03 -1.27 2.59", "Zn 1.18 0.16 4.02", "Zn 4.05 0.16 1.15", "Se 2.61 -1.28 -3.05", "Se -0.22 4.43 -0.24"]}, "warnings_in_any_run_including_those_set_aside": {"cutoff_below_recommended": "The cutoff of 420 eV is below the recommended 500 eV.", "lost_moment": "An atom or the cell lost its initial magnetic moment.", "neb_end_point": "The last end point has a residual force of 0.159 eV/Å, so the barrier from this end point is underestimated."}, "run_times": ["a first look at one charge, with several r²SCAN relaxations side by side, in our DFT code (65 atoms): 850 s on 16 vCPUs (AMD EPYC).", "a stretch of the search, which is many r²SCAN relaxations and elastic bands, in our DFT code, 5 runs (65 to 129 atoms): 1,603 to 6,172 s each on 16 vCPUs (AMD EPYC).", "r²SCAN single point, in our DFT code, 2 runs (65 atoms): 63 to 84 s each on 16 vCPUs (AMD EPYC).", "r²SCAN single point, at the higher cutoff and on the finer mesh, in our DFT code, 5 runs (129 atoms): 197 to 239 s each on 16 vCPUs (AMD EPYC).", "relaxations in r²SCAN and then in HSE06, in our DFT code, 3 runs (65 atoms): 239 to 463 s each on 16 vCPUs (AMD EPYC).", "elastic bands in r²SCAN and then in HSE06, with their ends' relaxations, in our DFT code, 2 runs (65 atoms): 2,435 to 2,483 s each on 16 vCPUs (AMD EPYC).", "HSE06 single point, in our DFT code (65 atoms): 337 s on 16 vCPUs (AMD EPYC).", "r²SCAN single points that test a closed shell against spin-polarised states, in our DFT code (129 atoms): 406 s on 16 vCPUs (AMD EPYC).", "r²SCAN and HSE06 single points that test a closed shell against spin-polarised states, in our DFT code, 2 runs (65 atoms): 1,041 to 1,086 s each on 16 vCPUs (AMD EPYC)."]}